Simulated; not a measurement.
{"step": "Ni(CH2CHCH2)2* → Ni(CH2CHCH2)* + CH2CHCH2*", "covered_by": "Cl*, 6 in the cell, or 5.7 a nm²", "face": "δ-Ni₂Si(100)", "about": "Part of a network of reactions for the thermal atomic layer deposition of Ni2Si on itself. The slab was cut from the crystal at rev-vdW-DF2's lattice (a = 5.016, b = 3.715, c = 7.040 Å), and is 6.9 Å thick, with its lowest 44% of atoms held and Ni outermost. In rev-vdW-DF2 it had the lowest surface energy, by only 1 to 3%, of 57 endings of 9 low-index faces that aren't polar, each in its smallest cell, at chemical potentials midway between those of the film's equilibria with its two neighbouring solids. In rev-vdW-DF2's tests of this slab with Cl, CO and an adatom, a finer k-mesh than the energies' moved an energy of adsorption by up to 0.007 eV (0.5%), a wider cell (where the site was the same) by 0.009 eV (0.7%), and more held layers by 0.07 eV (5.0%), where the percentages are of those energies' mean size. The film is taken to be this form of the crystal, though it may grow in another, or be amorphous.", "method": "Plane-wave PAW DFT in our DFT code. rev-vdW-DF2 made the structures and vibrations, from starts that learned potentials proposed, and r²SCAN+rVV10, optB88-vdW and RPBE are single points on those structures. optB88-vdW is close kin to rev-vdW-DF2, so their agreement shows little. RPBE has no dispersion, so it binds large fragments too weakly, to the slab and to each other. A star marks what is adsorbed. Energies are electronic, with no zero-point energy unless they say so. PET-MAD ran with D3 dispersion. The slab is Ni48Si24, with its lowest 32 atoms held, in a cell of 1.05 nm² by 25 Å, with a dipole correction. Its k-mesh is 2×2 shifted for structures and 3×3 for energies, which are extrapolated from a Gaussian smearing of 0.2 eV. Each energy had a search for lower electronic states. rev-vdW-DF2's also tested for a magnet, and the other methods have spin only where it found one. In a bond or a structure the slab's atoms are marked (s) and the layer's (l), and z is from the slab's highest atom under the layer alone. Atoms count as bonded within 1.22 times the sum of their covalent radii plus 0.1 Å, and hollows of different stacking aren't told apart. Wavenumbers are with the slab held still, so by the reduced mass the stretch of a bond to one of its atoms is too low, by up to about half where that atom is much the lighter. The layer is held still too, so the stretch of a heavy atom's bond to one of its light atoms can be several times too low. The layer's copies are spectators, and whatever the equation names is added to them. Every structure has that same count, which stay whole on the slab but are arranged anew, and its energy is taken against the layer alone, as its own search arranged it, which needn't be the lowest way. What is added can squeeze the spectators into the rest of a small cell, which can cost more than on a wide face at this coverage. Only a metal atom that is added, bare or in a complex, may bond to spectators, and not if one of its ligands is their like. Any other bond to one counts as another species, and so as another step. Whether such a layer would form, or last at a process's temperature, isn't tested here. Each reactant and product is at its lowest found, in a cell of its own with the whole layer. But Ni(CH2CHCH2)2* was sought by landing the free molecule, so a lower form may lie behind a barrier. A path may pass through such a form, and the values still count from the given one.", "the_layer_alone_in_rev-vdW-DF2": {"copies_by_their_bonds": {"Cl to 2 Ni": 4, "Cl to 1 Ni and 1 Si": 2}}, "search": "The learned potential PET-MAD began 32 scans, tried tops in 64 further arrangements of the spectators, and refined the lowest. A further search put DFT's top on the clean face among the spectators. DFT tried only the lowest few paths, and a lower one may exist. Moves between sites, of the spectators too, are taken to be faster than the step.", "known_errors": ["Against 15 barriers of small molecules on Ru, Rh, Ir and NiAl, derived from measurements (three are those of functionals that match molecular beams, one of them RPBE), the mean absolute error was 0.41 eV (46% of the mean size) in rev-vdW-DF2, 0.50 (55%) in r²SCAN+rVV10, 0.35 (39%) in optB88-vdW and 0.16 (18%) in RPBE. On average rev-vdW-DF2 put the 7 from the gas 0.56 eV (77%) too low, the 5 splittings on the surface 0.29 eV (31%) too low and the 3 recombinations 0.28 eV (22%) too high. In rev-vdW-DF2, 29 differences between them of over 0.2 eV (0.87 on average) were 58% off, and 86% had the right sign. So rev-vdW-DF2 missed our pass mark (0.2 eV and 25%, with differences under 50% off and 85% right in sign). RPBE met it. Trends between faces are barely tested. No measured case had a halogen, a precursor or a large ligand, or was on Mo or a silicide.", "In all 26 whole reactions that were checked against tabulated enthalpies (of metal halides, carbonyls and RuO₄), all four methods put the way from the gaseous precursor to the film too far uphill, by a mean 1.6 to 1.9 eV a molecule (47% to 57% of the mean size). Their spread doesn't show this error, and how it's shared among the steps is unknown.", "That check is of clean faces. Among spectators only two values were checked, water's binding among O on Ru and CO's barrier to burning among O on Rh (with 0.44 of a layer, against the measured 0.5), and the mean absolute error was 0.18 eV (20% of the mean size) in rev-vdW-DF2, 0.33 (37%) in r²SCAN+rVV10, 0.18 (21%) in optB88-vdW and 0.27 (30%) in RPBE. These are too few for a pass.", "A lower arrangement may exist. A fragment that is no step's reactant has seldom had such a start.", "Of 161 random states and tops on covered faces, a search twice as long from another seed found one lower by over 0.1 eV for 29 (18%), by 1.12 eV at most, and only a higher one for 25. It found one for 1 of the 2 that had none.", "In 14 random cases with no spin in the narrower cells, VASP's r²SCAN+rVV10 gave the saddles' heights over their two ends within 0.008 eV of this program's on average (1.0% of their mean size), and 0.04 eV at worst."], "outcome": "The top is a saddle that was converged on DFT's forces, with a negative curvature along its mode. DFT relaxations from its two sides gave the structures before and after it. Those could stop at 0.05 eV/Å, so either may be a shelf and no true minimum.", "top_above_the_reactants_eV": {"covered": {"rev-vdW-DF2": 0.49, "r²SCAN+rVV10": 0.5, "optB88-vdW": 0.51, "RPBE": 0.69, "range": "0.20 eV, 37% of their mean size (0.02 eV without RPBE)"}, "clean": {"rev-vdW-DF2": 0.34, "r²SCAN+rVV10": 0.33, "optB88-vdW": 0.35, "RPBE": 0.32}}, "top_above_the_free_molecule_eV": {"covered": {"rev-vdW-DF2": -1.19, "r²SCAN+rVV10": -1.52, "optB88-vdW": -1.19, "RPBE": 1.27, "range": "2.79 eV, 216% of their mean size (0.33 eV without RPBE)", "signs": "differ, but only by RPBE's"}, "clean": {"rev-vdW-DF2": -2.71, "r²SCAN+rVV10": -3.03, "optB88-vdW": -2.57, "RPBE": -1.05}}, "rise_of_the_top_from_the_clean_face_eV": {"rev-vdW-DF2": 1.52, "r²SCAN+rVV10": 1.52, "optB88-vdW": 1.38, "RPBE": 2.32, "range": "0.94 eV, 56% of their mean size (0.14 eV without RPBE)", "signs": "agree"}, "entrance": "PET-MAD pressed the molecule through the layer onto the slab and lifted it off in several ways, and DFT relaxed only the highest point of the lowest one or two, with the height of its centre held and springs that keep its bonds from stretching far, which can raise it. A point whose layer then moved by over 0.8 Å is passed over, so the easiest way in may be lower. It lay 3.6 Å from the slab, and at -0.53 eV against the free molecule in rev-vdW-DF2. So no clear barrier over the gas was seen, but the potential may hide one further in. The layer moved by up to 0.3 Å in that relaxation, so a point further in may lie higher.", "rates": {"about": "By transition-state theory, at kT/h over the highest in free energy of the top and the two sides, with no tunnelling, diffusion or count of equivalent paths. Where two fragments meet, a constant is per site, and is to be multiplied by both coverages. The adsorbate's atoms vibrate harmonically on a rigid slab, with imaginary modes and those under 50 cm⁻¹ raised to that, which understates the entropy of what is loosely bound. They leave out the layer's own vibrations and the entropy of its arrangements. The products apart have no energy here, so no rise to them is counted.", "°C": [200, 300, 400], "forward": {"rev-vdW-DF2_zero_point_change_to_the_top_eV": 0.0, "rev-vdW-DF2_prefactor_over_the_top_at_300_°C_per_s": "5.0e+12", "log10_rate_constant_per_s": {"rev-vdW-DF2": [7.5, 8.4, 9.1], "r²SCAN+rVV10": [7.4, 8.3, 9.0], "optB88-vdW": [7.2, 8.2, 8.9], "RPBE": [5.4, 6.7, 7.6], "range": [2.1, 1.7, 1.5], "range_without_RPBE": [0.3, 0.2, 0.2]}}, "from_the_gas": {"about": "Of an ideal gas that is trapped at every collision, and then either leaves or takes this step, on 15 sites a nm². It assumes a free way to where the path begins, which may be a ready hole in the layer, so the real chance may be orders of magnitude lower.", "collisions_per_site_and_s_at_10_Pa": [6800.0, 6200.0, 5700.0], "log10_chance_per_collision_if_the_way_in_is_free": {"rev-vdW-DF2": [0.0, 0.0, 0.0], "r²SCAN+rVV10": [0.0, 0.0, 0.0], "optB88-vdW": [0.0, 0.0, 0.0], "RPBE": [-20.6, -18.0, -16.1], "range": [20.6, 18.0, 16.1], "range_without_RPBE": [0.0, 0.0, 0.0]}}}, "in_rev-vdW-DF2": {"apart": {"Ni(CH2CHCH2)2*": "Ni to 2 Ni and 1 Si; C to 2 Ni; C to 1 Ni; C to 1 Ni and 1 Si; Ni to a spectator's Cl"}, "along_the_path": {"before": {"eV_against_the_top_on_the_structures_mesh": -0.48, "parting_Ni1–C10_Å": 2.02, "bonded": "Ni to 2 Ni and 1 Si; C to 2 Ni; C to 1 Ni; C to 1 Ni and 1 Si; Ni to a spectator's Cl"}, "top": {"eV_against_the_top_on_the_structures_mesh": 0.0, "parting_Ni1–C10_Å": 2.62, "bonded": "Ni to 3 Ni and 1 Si; C to 1 Ni (×3); C to 1 Si; Ni to a spectator's Cl"}, "after": {"eV_against_the_top_on_the_structures_mesh": -0.03, "parting_Ni1–C10_Å": 3.13, "bonded": "Ni to 2 Ni and 1 Si; C to 1 Ni (×3); C to 1 Si; Ni to a spectator's Cl"}}, "at_the_top": {"bonds_to_the_slab_Å": {"Ni1–Si(s)": [2.28], "Ni1–Ni(s)": [2.51, 2.6, 2.69], "C7–Ni(s)": [2.09], "C10–Ni(s)": [2.23], "C13–Ni(s)": [2.08], "C15–Si(s)": [1.96]}, "own_bonds_Å": {"Ni1–C2": 2.07, "Ni1–C5": 2.06, "C2–C5": 1.39, "C5–C7": 1.45, "C10–C13": 1.38, "C13–C15": 1.48}, "bader_charge_e": -0.32, "bader_charges_e": {"Ni1": 0.32, "C2": -0.12, "C5": -0.09, "C7": -0.18, "C10": -0.14, "C13": -0.11, "C15": -0.54}, "work_function_eV": {"the_layer_alone": 5.86, "with_it": 4.92}, "wavenumbers_cm-1": "20 94 126 137 151 165 170 191 203 250 339 354 386 396 410 465 491 592 672 708 729 880 895 908 917 939 958 967 1010 1025 1049 1171 1181 1238 1244 1353 1364 1392 1409 1501 1504 2974 2975 3042 3048 3057 3060 3061 3070 3136 3170", "to_the_nearest_spectators_Å": ["Ni1–Cl(l) 2.25", "H3–Cl(l) 2.47", "H12–Cl(l) 2.51"], "structure_Å": "Ni1 0.00 0.00 1.09; C2 0.96 0.12 2.93; H3 1.78 0.81 2.72; H4 0.27 0.41 3.72; C5 0.97 -1.20 2.47; H6 0.24 -1.90 2.88; C7 1.95 -1.75 1.56; H8 2.05 -2.84 1.63; H9 2.94 -1.26 1.59; C10 -2.21 -0.98 2.12; H11 -1.67 -0.30 2.77; H12 -1.88 -2.02 2.10; C13 -3.51 -0.68 1.76; H14 -3.95 0.28 2.02; C15 -4.37 -1.77 1.25; H16 -4.08 -2.75 1.66; H17 -5.43 -1.60 1.44; Si(s) -0.32 -0.66 -1.07; Ni(s) -0.81 1.60 -0.66; Ni(s) 1.86 -1.02 -0.40; Ni(s) -2.45 -0.27 0.02; Si(s) -4.13 -1.88 -0.69; Cl(l) -1.18 1.87 1.54; Cl(l) 3.87 1.21 1.47; Cl(l) -0.79 -4.18 1.44"}}, "notes": ["Ni(CH2CHCH2)2* is bound differently on the clean face (Ni to 3 Ni and 2 Si; C to 1 Ni (×4); C to 2 Ni; H to 1 Ni), so the two faces' values are of unlike states.", "The two faces' tops are bound in unlike ways, so their difference includes a change of path.", "In RPBE the reactant lies above the free molecule at this structure, so barriers and rates from that state mean little there."], "doubts": ["Some of these results are doubtful; see the notes after them."], "notes_on_the_results": {"doubts": ["On a rigid slab the saddle has no imaginary mode, so its lowest one is left out of the rates."]}, "run_times": ["a search for a fragment's layers with the learned potential PET-MAD (86 atoms): 2,637 s on 16 vCPUs (AMD EPYC).", "anneals by molecular dynamics, and relaxations with a learned potential, and not DFT (78 atoms): 63 s on one shared H100.", "relaxations with a learned potential, and not DFT (78 atoms): 1 s on one shared H100.", "rev-vdW-DF2 relaxation of a slab in our DFT code, 5 runs (78 atoms): 54 to 105 s each on 16 vCPUs (AMD EPYC, Intel Xeon).", "rev-vdW-DF2 single point on a slab in our DFT code, with a search for lower electronic states, 4 runs (78 to 95 atoms): 24 to 415 s each on 16 vCPUs (AMD EPYC, Intel Xeon).", "a search for a fragment's poses with the learned potential PET-MAD (89 atoms): 1,311 s on 16 vCPUs (AMD EPYC).", "a search for a step's saddles with the learned potential PET-MAD, 3 runs (89 to 95 atoms): 1,397 to 1,982 s each on 16 vCPUs (AMD EPYC, Intel Xeon).", "a search for a fragment's poses among spectators with the learned potential PET-MAD (95 atoms): 1,288 s on 16 vCPUs (Intel Xeon).", "rev-vdW-DF2 search for a saddle and its ends in our DFT code, with the learned potential PET-MAD choosing the steps, 3 runs (95 atoms): 574 to 1,909 s each on 16 vCPUs (AMD EPYC, Intel Xeon).", "r²SCAN+rVV10 single point on a slab in our DFT code, with a search for lower electronic states, 2 runs (78 to 95 atoms): 133 to 148 s each on 16 vCPUs (AMD EPYC).", "optB88-vdW single point on a slab in our DFT code, with a search for lower electronic states, 2 runs (78 to 95 atoms): 68 to 83 s each on 16 vCPUs (AMD EPYC, Intel Xeon).", "RPBE single point on a slab in our DFT code, with a search for lower electronic states, 2 runs (78 to 95 atoms): 35 to 59 s each on 16 vCPUs (AMD EPYC, Intel Xeon).", "rev-vdW-DF2 force constants of an adsorbate by finite differences in our DFT code, 3 runs (95 atoms): 686 to 1,256 s each on 16 vCPUs (Intel Xeon)."]}